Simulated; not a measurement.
{"material": "amorphous Si oxynitride with 42% N", "nominal_atomic_percent": {"N": 26.17, "O": 36.14, "Si": 37.69}, "how_its_cells_were_made": "The learned potential PET-MAD-S 1.6 cooled 6 melts of about 100 atoms (starting temperature 3800 to 4300 K) at 83 to 95 K/ps, with its pressure corrected to DFT's, to 45% of their starting temperature, and then to 300 K in a few ps. VASP, in r²SCAN+rVV10 without spin, then relaxed each glass's atoms and volume at 0 K. Springs kept the hot anions from pairing. So fast a quench leaves more disorder than a real glass has, and the composition may really crystallise or unmix.", "cell": "Number 3 of 6. One cell's values scatter about the glass's.", "atoms_in_the_cell": {"N": 26, "O": 35, "Si": 37}, "structure": {"method": "A learned potential's quench, last relaxed in r²SCAN+rVV10 by our DFT code.", "cubic_cell_side_angstrom": 11.408, "positions_angstrom": {"N": [[1.13, 3.4, 0.33], [5.13, 10.47, 4.5], [3.06, 0.98, 3.72], [9.37, 5.14, 4.66], [7.56, 9.61, 5.86], [7.65, 10.84, 8.78], [5.01, 1.3, 8.6], [6.91, 6.98, 6.16], [3.94, 3.93, 8.16], [4.59, 2.14, 5.93], [3.2, 6.72, 8.94], [2.79, 9.06, 5.21], [4.54, 7.46, 4.61], [5.86, 3.4, 10.2], [8.61, 6.49, 8.54], [1.68, 8.32, 2.14], [9.67, 7.61, 6.21], [11.09, 7.34, 3.64], [0.19, 7.03, 8.28], [6.45, 5.37, 3.93], [4.61, 5.33, 6.26], [11.03, 4.87, 1.57], [6.96, 8.53, 8.48], [3.96, 9.71, 2.5], [8.47, 7.58, 3.83], [6.06, 11.32, 6.87]], "O": [[8.51, 4.01, 9.53], [9.65, 9.63, 2.13], [1.15, 0.79, 10.89], [8.37, 5.33, 2.05], [7.05, 5.72, 10.85], [9.64, 5.73, 10.96], [1.71, 6.01, 10.97], [2.7, 3.49, 5.36], [3.65, 7.82, 0.22], [7.9, 1.96, 11.08], [7.28, 0.66, 4.46], [9.63, 8.96, 8.57], [2.42, 6.79, 6.67], [2.08, 9.05, 7.91], [9.8, 7.34, 1.35], [0.99, 11.35, 1.97], [5.51, 0.8, 2.46], [3.21, 2.44, 10.22], [2.83, 1.62, 1.26], [5.84, 6.04, 8.49], [4.47, 3.41, 3.49], [7.52, 2.06, 8.43], [1.97, 6.45, 4.31], [0.75, 2.41, 2.8], [9.61, 0.06, 0.14], [6.99, 2.91, 3.09], [3.25, 11.27, 6.9], [11.35, 9.76, 0.05], [5.72, 4.45, 1.4], [2.55, 10.11, 0.23], [4.32, 5.42, 10.9], [1.93, 5.64, 2.08], [9.98, 2.41, 1.25], [8.64, 9.2, 10.98], [8.08, 0.78, 2.01]], "Si": [[2.91, 7.28, 5.25], [8.44, 5.56, 9.94], [9.81, 9.91, 0.51], [9.67, 5.75, 1.16], [11.33, 3.19, 1.58], [1.29, 6.96, 2.92], [10.11, 6.6, 4.86], [8.9, 1.34, 0.76], [7.06, 6.91, 7.88], [7.0, 9.87, 7.47], [5.65, 6.24, 5.2], [5.86, 4.07, 2.95], [10.05, 7.46, 7.94], [4.36, 11.28, 3.12], [5.76, 4.79, 11.23], [3.95, 3.74, 6.45], [6.58, 10.86, 5.22], [4.21, 9.07, 4.11], [1.77, 7.33, 8.08], [6.66, 0.73, 8.38], [7.46, 2.88, 9.83], [4.31, 5.65, 8.04], [4.56, 0.85, 7.02], [3.22, 6.58, 10.67], [4.49, 2.8, 9.34], [6.96, 1.32, 3.0], [8.14, 8.02, 5.49], [2.66, 9.81, 6.66], [1.19, 5.08, 0.76], [2.09, 2.08, 11.29], [1.12, 10.83, 0.4], [8.3, 9.35, 9.41], [8.16, 5.67, 3.65], [1.84, 1.23, 2.5], [9.81, 8.11, 2.76], [2.93, 8.9, 1.28], [3.63, 2.43, 4.48]]}}, "density": {"method": "The volume that VASP's r²SCAN+rVV10 gave after the learned potential's quench.", "known_error": "It was 4% from the measured density (root mean square) in 45 oxide glasses and dense films.", "caution": "Some of these results are doubtful; see the notes after them.", "g_per_cm3": 2.2, "notes_on_the_results": {"caution": ["In this cell, 11% of the volume lies over 2.2 Å from any atom, where another cell of this glass has 2%. Such holes can put the density, the conductivity and the dielectric constants far under a dense film's."]}}, "thermal_conductivity": {"method": "Calculated by the harmonic theory of Allen and Feldman, in r²SCAN+rVV10 without spin, by our plane-wave PAW DFT code. That relaxed the cell's atoms again at its volume, to 0.003 eV/Å, and found its force constants by perturbation theory, at 500 eV and Γ. They were interpolated to 4×4×4 wavevectors, with the long-ranged forces of the Born charges. A mode's diffusivity sums its couplings to the others by the heat flux, and we gave that sum's delta function a Gaussian's standard deviation of 1.7 meV, which is four spacings of the lower half of the modes. The modes have Bose–Einstein statistics, and the structure is frozen at every temperature. Anharmonicity, the long free paths of sound waves, any electrons' heat and a film's interfaces are left out.", "known_error": "It usually reads low, and it failed its check on films. For about 55 bulk oxide glasses at room temperature, it gave a median 0.8 of the measured value, and 0.65 to 1.1 for eight in ten. About a quarter of those were measured as diffusivities, which we multiplied by our own heat capacities. For 19 oxide and nitride films the median was 0.8 too, but that range was 0.5 to 1.6, and it predicted the changes between one laboratory's films no better than assuming none. In–Zn and In–Ga–Zn oxides read 0.45 to 0.75, and no oxide of Hf or Zr could be checked. Other temperatures are nearly unchecked, and the cold values can be much lower still, as Si₃N₄'s was at 100 K.", "cautions": ["Some of these results are doubtful; see the notes after them."], "at_300_k_w_per_m_k": 0.868, "along_x_y_and_z_at_300_k_w_per_m_k": [0.786, 0.907, 0.909], "by_temperature_w_per_m_k": {"100 K": 0.382, "150 K": 0.56, "200 K": 0.692, "250 K": 0.791, "300 K": 0.868, "400 K": 0.974, "500 K": 1.04, "600 K": 1.08}, "notes_on_the_results": {"cautions": ["In this cell, some interpolated modes away from Γ are imaginary, and are left out."]}}, "dielectric_response": {"method": "Perturbation theory in r²SCAN+rVV10 by our DFT code, on a shifted 2×2×2 mesh, with the ions' part from the harmonic modes at Γ. One soft mode can dominate that part in a cell.", "known_error": "These weren't themselves checked against measurements. In 356 oxide cells both constants were a median 2% above those of a method in VASP, whose static constant erred by about 25% against measured oxides. That one was 1.6 to 1.8 times too high for five of nine films with much La or Zr, and only 0.4 to 0.6 of the four highest measured constants, those of Nb₂O₅, SrTa₂O₆, LaLuO₃ and a bismuth borate.", "electronic_dielectric_constant": 2.57, "static_dielectric_constant": 4.73, "mean_born_charges_e": {"N": -2.04, "O": -1.72, "Si": 3.06}}, "run_times": ["r²SCAN+rVV10 relaxation, perturbation theory with a field and Allen–Feldman sums in our DFT code (98 atoms): 401 s on 16 vCPUs (AMD EPYC)."]}